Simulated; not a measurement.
{"formula": "Y2Sc3Sb2", "space_group": "C2/m", "property": "Bader charges", "method": {"name": "r²SCAN+rVV10, with Bader's analysis of the density", "program": "our DFT code", "known_error": "In our tests on over 100 crystals, our DFT code's and VASP's mean charges of an element differed by 0.01 e in the median, and by about 0.3 e at most, in perchlorates, where our DFT code's match a calculation with all the electrons."}, "notes": ["Sites are numbered by element in the order of the structure's list, and are given only where an element's atoms differ by 0.05 e or more.", "A Bader charge is not an oxidation state: in a salt it's usually smaller, and in an alloy it also counts how the atoms share the space.", "Our own script averages the atoms' charges, and gives any maximum of the density on a bond between two like atoms of a non-metal or metalloid to those atoms.", "Electrons between the atoms, as in an electride, count as an atom's unless the density has a maximum there.", "The values leave out spin–orbit coupling.", "The remaining notes are on the crystal's structure and ground state.", "r²SCAN+rVV10 can give a metal moments that are too large, or that the real one lacks, and can choose the wrong order."], "caution": "The crystal's structure or ground state is in some doubt; see the notes after the results.", "values": {"mean_charges_e": {"Y": 1.26, "Sc": 0.68, "Sb": -2.29}, "charges_of_unlike_sites_e": {"Sc1": 0.78, "Sc2": 0.63}, "mean_basin_volumes_Å3": {"Y": 20.7, "Sc": 20.1, "Sb": 40.2}}, "structure": {"cell": {"a": 11.521, "b": 4.155, "c": 8.197, "beta": 111.92}, "sites": [["Y", "4i", 0.3668, 0, 0.2147], ["Sc", "2a", 0, 0, 0], ["Sc", "4i", 0.123, 0, 0.4432], ["Sb", "4i", 0.3372, 0, 0.7928]], "relaxed_in": "r²SCAN+rVV10", "starting_structure": "a calculated one from the Alexandria database"}, "ground_state": {"method": "r²SCAN+rVV10", "program": "our DFT code", "energy_above_hull_meV_per_atom": 102, "magnetic_order": "antiferromagnetic", "kind_of_order_is_decided_in_this_method": false}, "notes_on_the_results": {"notes": ["The remaining notes are on the crystal's structure and ground state.", "The magnetic order is undecided, since the lowest states are too close to rank with confidence."]}, "run_times": {"this_property": ["Our DFT code, r²SCAN+rVV10 single point with Bader charges, 2 runs (14 atoms, 288 k-points, spin-polarised): 93 s to 3.2 min each on 16 vCPUs (Intel Xeon)."]}}